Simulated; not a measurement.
{"formula": "Zn2GaO2N", "space_group": "Cmc2_1", "property": "shifts of the vibrations at Γ with pressure", "method": {"name": "harmonic modes at Γ, from force constants by perturbation theory in r²SCAN, in cells with 2% less and more volume, with the shape and atoms relaxed", "program": "The DFT code, with our own scripts for the modes and their slopes", "known_error": "In our tests on 14 insulators without moments, half of 62 measured slopes, all under 10 cm⁻¹ per GPa, were met within 0.4, and nine in ten within 1.1."}, "notes": ["A Grüneisen parameter is −d ln ν/d ln V, and a slope is that times the frequency over the bulk modulus, both at zero pressure and 0 K.", "In our tests, two codes' Grüneisen parameters differed by up to 0.15 for lines above 170 cm⁻¹, and mostly by up to 0.4 for those from 90 to 150, and none under 90 was compared. For a line near 90 cm⁻¹ that pressure softens fast, they were −5.9 and −4.4.", "Polar modes are taken at their transverse frequencies.", "The remaining notes are on the crystal's structure and ground state.", "The gap of an oxide of Zn, Cd, In or tetravalent Sn in r²SCAN is often half the real one."], "values": {"highest_mode_slope_cm-1_per_GPa": 5.1, "highest_mode_gruneisen_parameter": 1.14, "least_gruneisen_parameter_of_modes_from_50_cm-1": -0.9, "modes": [{"frequency_cm-1": 106, "symmetry": "A2", "allowed_in": "Raman", "gruneisen_parameter": -0.9, "slope_cm-1_per_GPa": -0.6, "kinetic_energy_and_motion": "Zn 70%, Ga 17%"}, {"frequency_cm-1": 107, "symmetry": "A1", "allowed_in": "Raman and infrared", "gruneisen_parameter": -0.8, "slope_cm-1_per_GPa": -0.5, "kinetic_energy_and_motion": "Zn 69%, Ga 19%"}, {"frequency_cm-1": 147, "symmetry": "B1", "allowed_in": "Raman and infrared", "gruneisen_parameter": 0.6, "slope_cm-1_per_GPa": 0.5, "kinetic_energy_and_motion": "Zn 95%"}, {"frequency_cm-1": 150, "symmetry": "A2", "allowed_in": "Raman", "gruneisen_parameter": 0.5, "slope_cm-1_per_GPa": 0.5, "kinetic_energy_and_motion": "Zn 93%"}, {"frequency_cm-1": 158, "symmetry": "B2", "allowed_in": "Raman and infrared", "gruneisen_parameter": 0.3, "slope_cm-1_per_GPa": 0.3, "kinetic_energy_and_motion": "Zn 75%, Ga 17%"}, {"frequency_cm-1": 167, "symmetry": "A2", "allowed_in": "Raman", "gruneisen_parameter": 0.3, "slope_cm-1_per_GPa": 0.4, "kinetic_energy_and_motion": "Zn 72%, Ga 21%"}, {"frequency_cm-1": 172, "symmetry": "A1", "allowed_in": "Raman and infrared", "gruneisen_parameter": 0.62, "slope_cm-1_per_GPa": 0.7, "kinetic_energy_and_motion": "Zn 55%, Ga 39%"}, {"frequency_cm-1": 175, "symmetry": "B2", "allowed_in": "Raman and infrared", "gruneisen_parameter": 0.51, "slope_cm-1_per_GPa": 0.6, "kinetic_energy_and_motion": "Zn 63%, Ga 31%"}, {"frequency_cm-1": 199, "symmetry": "B1", "allowed_in": "Raman and infrared", "gruneisen_parameter": 0.84, "slope_cm-1_per_GPa": 1.1, "kinetic_energy_and_motion": "Zn 91%"}, {"frequency_cm-1": 204, "symmetry": "A1", "allowed_in": "Raman and infrared", "gruneisen_parameter": 0.71, "slope_cm-1_per_GPa": 0.9, "kinetic_energy_and_motion": "Zn 60%, Ga 35%"}, {"frequency_cm-1": 236, "symmetry": "A2", "allowed_in": "Raman", "gruneisen_parameter": 1.24, "slope_cm-1_per_GPa": 1.8, "kinetic_energy_and_motion": "Ga 49%, Zn 47%"}, {"frequency_cm-1": 237, "symmetry": "B1", "allowed_in": "Raman and infrared", "gruneisen_parameter": 1.04, "slope_cm-1_per_GPa": 1.5, "kinetic_energy_and_motion": "Ga 52%, Zn 44%"}, {"frequency_cm-1": 251, "symmetry": "B2", "allowed_in": "Raman and infrared", "gruneisen_parameter": 1.12, "slope_cm-1_per_GPa": 1.8, "kinetic_energy_and_motion": "Zn 64%, Ga 32%"}, {"frequency_cm-1": 265, "symmetry": "A1", "allowed_in": "Raman and infrared", "gruneisen_parameter": 1.07, "slope_cm-1_per_GPa": 1.8, "kinetic_energy_and_motion": "Ga 50%, Zn 46%"}, {"frequency_cm-1": 307, "symmetry": "B2", "allowed_in": "Raman and infrared", "gruneisen_parameter": 0.97, "slope_cm-1_per_GPa": 1.9, "kinetic_energy_and_motion": "Ga 66%, Zn 31%"}, {"frequency_cm-1": 371, "symmetry": "A1", "allowed_in": "Raman and infrared", "gruneisen_parameter": 2.2, "slope_cm-1_per_GPa": 5.1, "kinetic_energy_and_motion": "O 85%"}, {"frequency_cm-1": 404, "symmetry": "A2", "allowed_in": "Raman", "gruneisen_parameter": 2.15, "slope_cm-1_per_GPa": 5.4, "kinetic_energy_and_motion": "O 90%"}, {"frequency_cm-1": 409, "symmetry": "B2", "allowed_in": "Raman and infrared", "gruneisen_parameter": 1.93, "slope_cm-1_per_GPa": 4.9, "kinetic_energy_and_motion": "O 84%"}, {"frequency_cm-1": 412, "symmetry": "B1", "allowed_in": "Raman and infrared", "gruneisen_parameter": 1.99, "slope_cm-1_per_GPa": 5.1, "kinetic_energy_and_motion": "O 89%"}, {"frequency_cm-1": 430, "symmetry": "B1", "allowed_in": "Raman and infrared", "gruneisen_parameter": 1.91, "slope_cm-1_per_GPa": 5.1, "kinetic_energy_and_motion": "O 88%"}, {"frequency_cm-1": 432, "symmetry": "A1", "allowed_in": "Raman and infrared", "gruneisen_parameter": 1.91, "slope_cm-1_per_GPa": 5.2, "kinetic_energy_and_motion": "O 85%"}, {"frequency_cm-1": 458, "symmetry": "A2", "allowed_in": "Raman", "gruneisen_parameter": 1.73, "slope_cm-1_per_GPa": 5.0, "kinetic_energy_and_motion": "O 91%"}, {"frequency_cm-1": 465, "symmetry": "B2", "allowed_in": "Raman and infrared", "gruneisen_parameter": 1.71, "slope_cm-1_per_GPa": 5.0, "kinetic_energy_and_motion": "O 95%"}, {"frequency_cm-1": 501, "symmetry": "A2", "allowed_in": "Raman", "gruneisen_parameter": 1.64, "slope_cm-1_per_GPa": 5.1, "kinetic_energy_and_motion": "O 87%; stretches Ga–O"}, {"frequency_cm-1": 514, "symmetry": "B1", "allowed_in": "Raman and infrared", "gruneisen_parameter": 1.48, "slope_cm-1_per_GPa": 4.8, "kinetic_energy_and_motion": "O 79%; stretches Ga–O"}, {"frequency_cm-1": 526, "symmetry": "B2", "allowed_in": "Raman and infrared", "gruneisen_parameter": 1.49, "slope_cm-1_per_GPa": 4.9, "kinetic_energy_and_motion": "O 88%; stretches Ga–O"}, {"frequency_cm-1": 555, "symmetry": "A1", "allowed_in": "Raman and infrared", "gruneisen_parameter": 1.38, "slope_cm-1_per_GPa": 4.8, "kinetic_energy_and_motion": "O 92%; stretches Ga–O"}, {"frequency_cm-1": 574, "symmetry": "A2", "allowed_in": "Raman", "gruneisen_parameter": 1.22, "slope_cm-1_per_GPa": 4.4, "kinetic_energy_and_motion": "N 82%"}, {"frequency_cm-1": 604, "symmetry": "B1", "allowed_in": "Raman and infrared", "gruneisen_parameter": 1.21, "slope_cm-1_per_GPa": 4.5, "kinetic_energy_and_motion": "N 74%, O 22%"}, {"frequency_cm-1": 629, "symmetry": "A1", "allowed_in": "Raman and infrared", "gruneisen_parameter": 1.24, "slope_cm-1_per_GPa": 4.9, "kinetic_energy_and_motion": "N 88%; stretches Ga–N"}, {"frequency_cm-1": 651, "symmetry": "B2", "allowed_in": "Raman and infrared", "gruneisen_parameter": 1.14, "slope_cm-1_per_GPa": 4.7, "kinetic_energy_and_motion": "N 83%; stretches Ga–N"}, {"frequency_cm-1": 695, "symmetry": "A1", "allowed_in": "Raman and infrared", "gruneisen_parameter": 1.17, "slope_cm-1_per_GPa": 5.1, "kinetic_energy_and_motion": "N 88%; stretches Ga–N"}, {"frequency_cm-1": 721, "symmetry": "B2", "allowed_in": "Raman and infrared", "gruneisen_parameter": 1.14, "slope_cm-1_per_GPa": 5.1, "kinetic_energy_and_motion": "N 94%; stretches Ga–N"}], "bulk_modulus_GPa": 160, "percent_change_of_axes_for_1_percent_of_volume": {"a": 0.35, "b": 0.33, "c": 0.32}}, "structure": {"cell": {"a": 9.607, "b": 5.59, "c": 5.229}, "sites": [["Zn", "8b", 0.1613, 0.1707, 0], ["Ga", "4a", 0, 0.3443, 0.4941], ["O", "8b", 0.1602, 0.1729, 0.6118], ["N", "4a", 0, 0.3433, 0.1331]], "relaxed_in": "r²SCAN", "starting_structure": "a calculated one from the Alexandria database"}, "ground_state": {"method": "r²SCAN", "program": "dft", "energy_above_hull_meV_per_atom": 18, "magnetic_order": "none"}, "notes_on_the_results": {"notes": ["A separate calculation of its harmonic spectrum, by frozen waves, found no imaginary mode at its own wavevectors."]}, "run_times": {"this_property": ["r²SCAN relaxation in a fixed cell, 6 runs (12 atoms, 256 k-points): from 10 s (3 steps) to 17 s (5 steps) on 16 vCPUs, summing to 80 s.", "r²SCAN DFPT Γ-point phonons with their ground state, 3 runs (12 atoms, 5×5×5 k-mesh): 26 to 30 s each on 16 vCPUs (AMD EPYC), summing to 82 s.", "Together these used 43 vCPU-minutes."]}}